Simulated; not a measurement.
{"material": "amorphous Fe₆₀P₂₅Ni₁₅", "nominal_atomic_percent": {"Fe": 60.0, "Ni": 15.0, "P": 25.0}, "how_its_cells_were_made": "The learned potential PET-OMat-S 1.0 cooled 4 melts of about 100 atoms (starting temperature 1400 to 1600 K) at 16 to 17 K/ps, with its pressure corrected to DFT's, to 45% of their starting temperature, and then to 300 K in a few ps. VASP, in r²SCAN at one k-point, with collinear spin from a ferromagnetic start, then relaxed each glass's atoms and volume at 0 K. So fast a quench leaves more disorder than a real glass has, and the composition may really crystallise or unmix.", "cell": "Number 2 of 4. One cell's values scatter about the glass's.", "atoms_in_the_cell": {"Fe": 61, "Ni": 15, "P": 26}, "structure": {"method": "A learned potential's quench, relaxed in r²SCAN by VASP.", "cubic_cell_side_angstrom": 10.585, "positions_angstrom": {"Fe": [[6.54, 4.23, 10.29], [10.01, 6.69, 2.1], [8.47, 5.73, 4.06], [1.5, 6.36, 6.93], [4.17, 0.86, 9.17], [3.64, 6.67, 8.56], [10.31, 3.81, 8.55], [7.11, 7.99, 4.75], [0.8, 6.2, 4.33], [5.86, 9.54, 3.24], [3.11, 9.85, 3.71], [4.78, 0.91, 5.02], [0.99, 1.76, 2.54], [9.08, 1.87, 2.45], [7.33, 0.19, 1.24], [6.97, 3.64, 3.77], [3.7, 5.27, 6.2], [3.26, 9.28, 10.05], [0.24, 4.24, 2.8], [4.72, 9.08, 5.37], [3.99, 3.38, 9.74], [0.74, 9.69, 10.04], [8.19, 6.82, 6.5], [10.48, 3.07, 0.52], [4.71, 3.73, 1.74], [10.12, 4.88, 6.25], [8.79, 10.23, 9.92], [1.31, 8.26, 3.02], [8.66, 4.56, 1.79], [6.15, 1.34, 3.08], [8.33, 2.27, 10.38], [5.7, 0.35, 7.31], [3.09, 2.78, 5.58], [3.17, 0.25, 6.68], [9.84, 9.46, 1.83], [7.09, 10.29, 5.33], [1.94, 2.44, 7.83], [5.56, 3.48, 5.98], [0.6, 0.37, 6.52], [5.92, 9.62, 9.87], [1.83, 10.28, 1.53], [0.25, 5.44, 0.18], [6.13, 7.16, 9.11], [3.36, 7.11, 4.3], [8.46, 0.94, 7.46], [7.63, 5.21, 8.15], [5.22, 4.83, 8.2], [1.83, 1.53, 10.42], [9.91, 6.22, 8.41], [8.3, 8.14, 8.49], [10.46, 1.37, 8.92], [5.17, 5.4, 4.14], [2.26, 3.58, 1.35], [9.53, 8.15, 4.01], [8.14, 3.57, 6.29], [5.53, 7.95, 0.94], [2.75, 4.5, 3.63], [5.79, 1.82, 0.17], [3.86, 6.34, 2.02], [1.44, 8.76, 5.36], [0.12, 10.43, 3.97]], "Ni": [[4.54, 8.9, 7.96], [8.94, 1.38, 5.0], [8.0, 6.33, 0.06], [3.39, 1.77, 3.04], [9.91, 7.83, 10.44], [2.72, 5.54, 10.45], [1.8, 8.74, 7.87], [6.41, 2.65, 8.23], [4.65, 10.43, 1.37], [1.67, 7.65, 0.74], [6.39, 5.49, 1.89], [7.78, 7.67, 2.24], [5.49, 6.93, 6.63], [0.57, 2.6, 4.95], [9.26, 9.31, 6.14]], "P": [[1.35, 7.04, 9.23], [8.28, 10.34, 3.44], [10.0, 9.7, 8.15], [9.21, 3.48, 4.12], [6.66, 8.76, 7.01], [7.04, 2.91, 1.62], [8.85, 4.48, 10.01], [10.23, 0.82, 0.64], [5.77, 7.23, 3.09], [10.07, 2.41, 6.86], [7.03, 0.81, 9.22], [2.05, 0.2, 8.6], [1.65, 3.78, 9.67], [3.71, 1.74, 0.9], [10.27, 7.29, 6.03], [6.69, 5.32, 5.82], [6.88, 1.78, 5.94], [2.09, 0.95, 4.75], [3.46, 8.61, 1.76], [3.31, 7.68, 6.52], [1.67, 4.44, 5.65], [1.66, 5.87, 2.1], [4.21, 2.6, 7.49], [4.65, 3.19, 4.04], [7.74, 8.49, 0.19], [4.9, 5.74, 10.54]]}}, "density": {"method": "The volume that VASP's r²SCAN gave after the learned potential's quench.", "known_error": "Against 31 measured amorphous metals it was 3% high on average, and its root-mean-square error in a change was 9%.", "g_per_cm3": 7.13}}